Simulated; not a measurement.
{"formula": "Ag2RhCl6", "space_group": "R-3", "property": "one free layer's structure and bands, and the energy to peel it off the crystal", "method": {"name": "r²SCAN+rVV10", "program": "dft", "known_error": "Layers with moments or a Hubbard U are all but untested against measurement, and in our tests of r²SCAN+rVV10 on others its exfoliation energies lay within the wide scatter of measurements for three crystals and 35% under the one measurement for a fourth, and of gapless layers only graphene has been compared, whose work function it put 0.3 eV too low."}, "notes": ["The layer's values leave out spin–orbit coupling.", "The free layer keeps the order of spins that it has within the crystal, and no other was tried.", "Without a Hubbard U, r²SCAN can turn an insulating oxide or halide with moments into a metal, so the real layer may have a gap.", "The shortest contact between the crystal's layers is Cl–Cl.", "The layer was relaxed with about 14 Å of vacuum between its images, keeping its symmetry, and wasn't tested for distortions or unstable vibrations. Its cell is converged to about 0.3% by its stress, with any steps made between relaxations in fixed cells.", "The space group and the ground state are the bulk crystal's, as are the sizes of the errors in the later notes, though their warnings about the method hold for the layer too.", "The remaining notes are on the crystal's structure and ground state.", "Without a U, r²SCAN+rVV10 can turn an insulating oxide or halide with moments into a metal.", "r²SCAN+rVV10 can give a metal moments that are too large, or that the real one lacks, and can choose the wrong order."], "caution": "The crystal's structure or ground state is in some doubt; see the notes after the results.", "structure": {"free_layer": {"layer_group_in_its_standard_setting": "p-31m", "cell": {"a": 6.474, "b": 6.474, "gamma": 120.0}, "columns": ["element", "x", "y", "height_Å", "moment_within_its_sphere_μB"], "atoms": [["Ag", 0.3333, 0.6667, 0.0, 0.18], ["Ag", 0.6667, 0.3333, 0.0, 0.18], ["Rh", 0.0, 0.0, 0.0, 0.11], ["Cl", 0.0, 0.7068, -1.365, 0.07], ["Cl", 0.2932, 0.2932, -1.365, 0.07], ["Cl", 0.7068, 0.0, -1.365, 0.07], ["Cl", 0.0, 0.2932, 1.365, 0.07], ["Cl", 0.2932, 0.0, 1.365, 0.07], ["Cl", 0.7068, 0.7068, 1.365, 0.07]], "relaxed_in": "r²SCAN+rVV10"}, "bulk_crystal": {"cell": {"a": 6.507, "c": 16.279}, "sites": [["Ag", "6c", 0, 0, 0.3255], ["Rh", "3a", 0, 0, 0], ["Cl", "18f", 0.0146, 0.3005, 0.0828]], "relaxed_in": "r²SCAN+rVV10", "starting_structure": "a calculated one, made by putting other elements into a structure from the Materials Project or the Crystallography Open Database and relaxing it with the learned potential PET-OMat"}}, "values": {"exfoliation_energy_meV_per_Å2": 15.4, "exfoliation_energy_meV_per_atom": 63, "layer_band_gap_eV": 0.0, "layer_states_at_fermi_level_per_eV_per_atom": 1.01, "layer_gap_of_one_spin_eV": 2.13, "layer_work_function_eV": 6.91, "layer_magnetic_order": "ferromagnetic", "layer_net_moment_μB_per_formula_unit": 1.0, "layer_thickness_between_outermost_nuclei_Å": 2.73, "layer_strain_when_freed_percent": -0.5, "layer_spacing_in_the_crystal_Å": 5.43, "shortest_contact_between_layers_Å": 3.46}, "ground_state": {"method": "r²SCAN+rVV10", "program": "dft", "energy_above_hull_meV_per_atom": 24, "magnetic_order": "ferromagnetic"}, "notes_on_the_results": {"notes": ["The layer is a half-metal, whose Fermi level lies in the gap of one spin.", "The remaining notes are on the crystal's structure and ground state.", "The Ag ions lie on a symmetry axis and, by a rough count from the net moment, may have their d level partly filled. Uniform strains that split it led to no clearly lower state, but no run started from a Jahn–Teller distortion that alternates from ion to ion. So r²SCAN+rVV10 could have missed a gap that needs such a distortion, or an order of the orbitals or charges."]}, "run_times": {"this_property": ["r²SCAN+rVV10 single point, 10 runs (9 atoms, spin-polarised): from 9 s (81 k-points, cell with vacuum) to 62 s (972 k-points) on 16 vCPUs (AMD EPYC), summing to 6.5 min.", "r²SCAN+rVV10 relaxation in a fixed cell, 3 runs (9 atoms, 81 k-points, spin-polarised, cell with vacuum): from 11 s (4 steps) to 20 s (5 steps) on 16 vCPUs (AMD EPYC), summing to 46 s.", "r²SCAN+rVV10 single point with band energies, 2 runs (9 atoms, 81 k-points, spin-polarised, cell with vacuum): 22 s (bands at 73 k-points) and 23 s (bands at 50 k-points) on 16 vCPUs (AMD EPYC).", "Together these used 2.1 vCPU-hours."]}}